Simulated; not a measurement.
{"formula": "C6H8N3O9PPb", "space_group": "P-1", "property": "Bader charges", "method": {"name": "r²SCAN+rVV10, with Bader's analysis of the density", "program": "our DFT code", "known_error": "In our tests on over 100 crystals, our DFT code's and VASP's mean charges of an element differed by 0.01 e in the median, and by about 0.3 e at most, in perchlorates, where our DFT code's match a calculation with all the electrons."}, "notes": ["Sites are numbered by element in the order of the structure's list, and are given only where an element's atoms differ by 0.05 e or more.", "A Bader charge is not an oxidation state: in a salt it's usually smaller, and in an alloy it also counts how the atoms share the space.", "Our own script averages the atoms' charges, and gives any maximum of the density on a bond between two like atoms of a non-metal or metalloid to those atoms.", "The values leave out spin–orbit coupling.", "The remaining notes are on the crystal's structure and ground state.", "In a crystal of molecules, the gap in r²SCAN+rVV10 was typically 35 to 45% narrower than by G₀W₀ in our tests."], "structure": {"cell": {"a": 5.348, "b": 9.959, "c": 11.614, "alpha": 74.43, "beta": 85.36, "gamma": 83.36}, "sites": [["Pb", "2i", 0.2241, 0.4858, 0.1644], ["C", "2i", 0.0107, 0.9853, 0.8541], ["C", "2i", 0.0593, 0.8021, 0.3028], ["C", "2i", 0.1358, 0.8902, 0.1946], ["C", "2i", 0.1671, 0.1633, 0.6395], ["C", "2i", 0.2321, 0.9532, 0.7937], ["C", "2i", 0.2597, 0.2465, 0.5209], ["P", "2i", 0.1696, 0.1759, 0.4021], ["O", "2i", 0.0757, 0.3446, 0.0286], ["O", "2i", 0.1047, 0.4959, 0.6504], ["O", "2i", 0.1271, 0.8108, 0.5886], ["O", "2i", 0.2655, 0.2613, 0.2826], ["O", "2i", 0.2702, 0.0226, 0.4283], ["O", "2i", 0.2768, 0.5437, 0.7956], ["O", "2i", 0.3142, 0.2367, 0.9143], ["O", "2i", 0.4871, 0.5196, 0.3457], ["O", "2i", 0.4822, 0.3402, 0.0278], ["N", "2i", 0.2915, 0.3057, 0.9888], ["N", "2i", 0.3041, 0.0427, 0.6908], ["N", "2i", 0.299, 0.5065, 0.6985], ["H", "2i", 0.0449, 0.0865, 0.0625], ["H", "2i", 0.1725, 0.7065, 0.344], ["H", "2i", 0.1788, 0.355, 0.5048], ["H", "2i", 0.1892, 0.8953, 0.5276], ["H", "2i", 0.3105, 0.8619, 0.1485], ["H", "2i", 0.3552, 0.8576, 0.8229], ["H", "2i", 0.4647, 0.2453, 0.5141], ["H", "2i", 0.4723, 0.0148, 0.6453]], "relaxed_in": "r²SCAN+rVV10", "starting_structure": "a measured one from the Crystallography Open Database"}, "values": {"mean_charges_e": {"Pb": 1.53, "C": 0.06, "P": 3.65, "O": -0.88, "N": 0.13, "H": 0.25}, "charges_of_unlike_sites_e": {"C1": 0.03, "C2": 0.02, "C3": -0.03, "C4": 0.5, "C5": 0.48, "C6": -0.62, "O1": -0.59, "O2": -0.56, "O3": -1.47, "O4": -1.51, "O5": -1.53, "O6": -0.6, "O7": -0.53, "O8": -0.55, "O9": -0.59, "N1": 0.88, "N2": -1.38, "N3": 0.89, "H1": 0.11, "H2": 0.12, "H3": 0.13, "H4": 0.66, "H5": 0.12, "H6": 0.17, "H7": 0.09, "H8": 0.56}, "mean_basin_volumes_Å3": {"Pb": 21.9, "C": 10.6, "P": 3.5, "O": 15.6, "N": 8.1, "H": 4.8}}, "ground_state": {"method": "r²SCAN+rVV10", "program": "our DFT code", "energy_above_hull_meV_per_atom": 441, "magnetic_order": "none"}, "run_times": {"this_property": ["Our DFT code, r²SCAN+rVV10 single point with Bader charges (56 atoms, 80 k-points): 98 s on 16 vCPUs (Intel Xeon)."]}}